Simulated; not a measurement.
{"what": "the Si 2p and N 1s XPS lines at a defect", "defect": "a vacancy of N", "place": "3.2 Å into the amorphous Si₂N₂O from interface 2, Si(001) under Si₂N₂O", "stack": "Si₂N₂O on Si(001)", "series": ["XPS lines: the N vacancy in a stack of Si₂N₂O on Si(001), by its depth at interface 2, Si(001) under Si₂N₂O"], "model": "The clean cell has 244 atoms and is 11.5 × 11.5 Å in the plane. It repeats 18 Å of Si and 10 Å of amorphous Si₂N₂O, with no vacuum. In the plane the Si has r²SCAN's lattice constant (a = 5.444 Å). The film is one small, fully bonded network of about 2.9 g/cm³, which stands in for the glass. The channel's atoms with one, two and three bonds to O or N number 2, 6 and 1 at interface 1, and 2, 6 and 1 at interface 2. The cell is one of 48 networks that were annealed by switching bonds under a model of springs, with eight H atoms on chosen sorts of site. The learned potential PET-MAD relaxed the lowest, and r²SCAN chose among eight for a low energy, a clean gap, a small field in the channel and a usual density. The first choice broke bonds as it aged, and this is a later one. The cell was aged until 47 anneals and pushes with PET-MAD proposed nothing that r²SCAN put 0.01 eV lower. r²SCAN then relaxed its atoms and its period. A real interface has many local structures, and this is only one.", "method": "XPS binding energies by ΔSCF in VASP 6.6.1, with plane waves to 420 eV and PAW potentials, in the screened hybrid HSE06, the meta-GGA r²SCAN and the GGA PBEsol, each self-consistent. A binding energy is the total energy with one core electron taken from one atom, less the ground state's, with the atoms held. The valence electrons relax about the hole. The hole is spherical and has no spin, and the other core electrons are frozen, so there are no multiplets, spin–orbit splittings, satellites or widths. The structures were relaxed beforehand in our DFT code's HSE06. The runs have the one k-point (¼, ¼, ¼). The electron leaves the cell, and the hole's periodic images are removed by this study's own solution of Komsa and Pasquarello's model, with the layers' calculated optical permittivities. That leaves a lone hole at its nearest interface, with the thick layer on each side going on for ever, and with any layer of under 8.5 Å between them as it is. No layer has free carriers. The defect has the lowest form that a search found near its site, from starts that were built by rule or proposed by learned potentials. It's named as it was built, and its bonds show what it became. Only a few of the added and near atoms have a hole. Most near ones were picked for a bond to an added atom or for the largest change of their potential in our DFT code, so they aren't typical. Each charge has the spin that a search for lower electronic states found in our DFT code, and keeps it with the hole. Of the charges that stayed at the defect, those given are up to three that HSE06 has lowest as the Fermi level crosses the gap of Si, with the one at its top, and the neutral one of a bare O vacancy. None under −4 was tried, and those over +4 only for some impurities and added protons. The defect's own images are removed by that model too, with static permittivities, and its cell is lined up with the clean stack at the far atoms. The PAW files are H, N, O and Si_GW. VASP's warning from BRMIX comes once, as a charged cell's run starts from neutral atoms' densities, and is harmless there. Where mixing didn't settle, a run went on by direct minimisation, and any error from FEXCP is that first try's.", "known_errors": "Against measurements, this study's HSE06 values (r²SCAN's at metals) were off on average by 0.32 eV (28.4%) in 55 shifts of atoms at interfaces or defects (with the right sign in 50 of the 51 of 0.3 eV or more), 0.33 eV (12.1%) in 16 shifts between layers (with the right sign in 16 of the 16 of 0.3 eV or more) and 0.42 eV (42% of a typical shift of 1 eV) in 38 lines counted from another element's or from a metal's Fermi level. Our marks are 25% with nine right signs in ten for each of the first two groups, and 0.5 eV for the third. By those, the first misses. Without GeO₂'s values, whose miss led us to change Ge's PAW file, the first group was 0.29 eV (26.6%) off, and the first misses. 49 more measured values have no calculated one. A measured peak's assignment to a bonding is itself often inferred, and some were measured on another shell, as Ga's and Ge's 3d. Of the shifts in the first two groups, Si's 36 were 0.20 eV (10.8%) off. As a test of the frozen core, HSE06's shifts between gas molecules were set against all-electron ΔSCF in PySCF: Si 2p was, on average over 5 shifts, 0.26 eV (12%) too large; N 1s was, on average over 5 shifts, 0.07 eV (2%) off. In r²SCAN, a cell of twice the area moved six shifts in three clean stacks by up to 0.04 eV (4% of a shift of 1 eV), and a 4 × 4 mesh of k-points by up to 0.01. A shift between two layers includes this model's interface dipole. Its error can only be judged from the band offsets, which have the functional's own error too. Over this study's defects the size checks average 0.02, 0.03 and 0.07 eV at charges 0, ±1 and ±2 (about 9, 3 and 6% of the initial-state changes), though far-reaching forms have none. At ±3 and ±4, where few have one, the correction for the defect's images averages 0.4 eV (25%). No higher charge has one, so those are the least sure. ", "conventions": "A shift is positive where the binding energy is higher, and counts from a layer's mean line in the clean stack: Si 2p from that of the Si and N 1s from that of the amorphous Si₂N₂O. A mean line is that of the layer's regular inner atoms, with their mean initial state and the mean screening of up to three of them. A shift's initial-state part is that of the core's Kohn–Sham level in the ground state, and its final-state part is the rest, which comes from how the hole is screened. Each binding energy is calculated as a difference from the same line in a gas, and put on an absolute scale by the measured Si 2p at 107.3 eV in SiH₄ (as given in Ozaki, arXiv:1607.05544, 2016) and N 1s at 405.56 eV in NH₃ (as given in Huang, J. Chem. Theory Comput., 20, 7990, 2024). A shift uses no measured value. The valence edge of Si is its bulk's, at the layer's middle in the clean stack, in each functional's own bands, and a crystal's includes spin–orbit coupling. Its distance from this cell's last filled level is our DFT code's, with r²SCAN's for PBEsol. A measurement from the Fermi level is higher by that level's height over the edge. An IAO charge is an atom's charge in our DFT code's intrinsic atomic orbitals, in HSE06, without the hole. Atoms keep their numbers in the clean stack. A depth counts from the plane that divides two layers, which an interface's own atoms can lie on either side of. Both interfaces are Si(001) under Si₂N₂O. Added atoms follow the last. A change is an atom's binding energy with the defect, less its own in the clean stack. Places in Å count from the defect's centre, with z across the layers. A size check is what a cell of twice the area, relaxed again, would add to a line's initial-state part, going by the potential at that atom in our DFT code's HSE06. The values don't include it.", "mean_lines_of_the_clean_stack": [{"line": "Si 2p", "layer": "Si", "inner_atoms": 81, "of_which_a_hole_counts_in_the_mean": 1, "shift_eV": "the zero", "Si 2p binding energy from the valence edge of Si, eV": {"HSE06": 99.16, "r²SCAN": 99.3, "PBEsol": 99.62}, "standard_deviation_of_their_initial_state_shifts_in_PBEsol_eV": 0.12, "slope_of_the_layer's_initial_state_shifts_along_z_in_PBEsol_eV_per_nm": -0.03, "part of the line that is screening by the other layers, in the continuum model, eV": 0.02}, {"line": "Si 2p", "layer": "amorphous Si₂N₂O", "inner_atoms": 18, "of_which_a_hole_counts_in_the_mean": 3, "shift_eV": {"HSE06": 2.82, "r²SCAN": 2.94, "PBEsol": 2.61}, "Si 2p binding energy from the valence edge of Si, eV": {"HSE06": 101.98, "r²SCAN": 102.24, "PBEsol": 102.23}, "standard_deviation_of_their_initial_state_shifts_in_PBEsol_eV": 0.3, "slope_of_the_layer's_initial_state_shifts_along_z_in_PBEsol_eV_per_nm": 0.22, "part of the line that is screening by the other layers, in the continuum model, eV": -0.16}, {"line": "N 1s", "layer": "amorphous Si₂N₂O", "inner_atoms": 17, "of_which_a_hole_counts_in_the_mean": 3, "shift_eV": "the zero", "N 1s binding energy from the valence edge of Si, eV": {"HSE06": 397.24, "r²SCAN": 397.48, "PBEsol": 397.77}, "standard_deviation_of_their_initial_state_shifts_in_PBEsol_eV": 0.35, "slope_of_the_layer's_initial_state_shifts_along_z_in_PBEsol_eV_per_nm": 0.22, "part of the line that is screening by the other layers, in the continuum model, eV": -0.17}], "the_same_atoms_in_the_clean_stack": [{"atom": "Si200", "place": "1.7 Å into the amorphous Si₂N₂O from interface 2", "bonds_angstrom": {"N132": 1.712, "N147": 1.716, "N127": 1.772, "N142": 1.779}, "iao_charge": 1.47, "Si 2p shift, eV": {"HSE06": 2.53, "r²SCAN": 2.61, "PBEsol": 2.31}, "parts_of_PBEsol's_shift_eV": {"initial_state": 1.13, "final_state": 1.18}}, {"atom": "N124", "place": "0.7 Å into the amorphous Si₂N₂O from interface 2", "bonds_angstrom": {"Si203": 1.699, "Si217": 1.724, "Si7": 1.789}, "bond_angles_degrees": [89, 115, 155], "iao_charge": -1.12, "N 1s shift, eV": {"HSE06": -0.3, "r²SCAN": -0.32, "PBEsol": -0.31}, "parts_of_PBEsol's_shift_eV": {"initial_state": 0.02, "final_state": -0.33}}, {"atom": "N142", "place": "0.1 Å into the amorphous Si₂N₂O from interface 2", "bonds_angstrom": {"Si200": 1.779, "Si5": 1.813, "Si9": 1.825}, "bond_angles_degrees": [117, 117, 122], "iao_charge": -1.03, "N 1s shift, eV": {"HSE06": -0.03, "r²SCAN": -0.06, "PBEsol": -0.07}, "parts_of_PBEsol's_shift_eV": {"initial_state": 0.75, "final_state": -0.82}}], "with_the_defect": [{"charge": "+1", "net_spin_moment_mu_B": 0, "Fermi levels at which our DFT code's HSE06 has it lowest of the charges that stayed at the defect, in eV over the valence edge of Si where that layer comes nearest, in a gap of 1.13 eV": [0.0, 1.08], "place": "3.2 Å into the amorphous Si₂N₂O from interface 2", "new_bonds_angstrom": {"N124–Si200": 1.89, "Si181–Si197": 2.48}, "atoms_with_a_hole": [{"atom": "Si200", "which": "2.8 Å from the defect's centre", "place": "0.9 Å into the amorphous Si₂N₂O from interface 2", "bonds_angstrom": {"N142": 1.686, "N147": 1.693, "N132": 1.713, "N124": 1.887}, "iao_charge": 1.46, "Si 2p shift, eV": {"HSE06": 3.19, "r²SCAN": 3.24, "PBEsol": 2.88}, "parts_of_PBEsol's_shift_eV": {"initial_state": 1.76, "final_state": 1.12}, "change_eV": {"HSE06": 0.66, "r²SCAN": 0.63, "PBEsol": 0.56}, "parts_of_PBEsol's_change_eV": {"initial_state": 0.63, "final_state": -0.07}, "size_check_eV": 0.0}, {"atom": "N124", "which": "4.4 Å from the defect's centre", "place": "0.6 Å into the amorphous Si₂N₂O from interface 2", "bonds_angstrom": {"Si217": 1.793, "Si203": 1.793, "Si200": 1.887, "Si7": 1.925}, "iao_charge": -1.05, "N 1s shift, eV": {"HSE06": 1.48, "r²SCAN": 1.4, "PBEsol": 1.29}, "parts_of_PBEsol's_shift_eV": {"initial_state": 1.79, "final_state": -0.5}, "change_eV": {"HSE06": 1.78, "r²SCAN": 1.72, "PBEsol": 1.61}, "parts_of_PBEsol's_change_eV": {"initial_state": 1.76, "final_state": -0.15}, "size_check_eV": 0.02}, {"atom": "N142", "which": "3.5 Å from the defect's centre", "place": "0.3 Å into the Si from interface 2", "bonds_angstrom": {"Si200": 1.686, "Si5": 1.828, "Si9": 1.835}, "bond_angles_degrees": [111, 112, 131], "iao_charge": -1.04, "N 1s shift, eV": {"HSE06": 0.67, "r²SCAN": 0.63, "PBEsol": 0.56}, "parts_of_PBEsol's_shift_eV": {"initial_state": 1.33, "final_state": -0.77}, "change_eV": {"HSE06": 0.7, "r²SCAN": 0.69, "PBEsol": 0.63}, "parts_of_PBEsol's_change_eV": {"initial_state": 0.58, "final_state": 0.05}, "size_check_eV": 0.0}], "near_atoms_angstrom": {"Si181": [0.69, -1.35, 0.1], "Si197": [0.71, 0.53, -1.52], "O226": [-0.55, -2.14, 0.89], "O242": [1.72, -1.02, 1.32], "N132": [1.13, 1.68, 1.37], "N133": [0.13, -0.69, -2.6], "Si200": [-0.35, 1.68, 2.24], "Si214": [2.33, 0.45, 1.63], "N145": [-0.46, 1.64, -2.36], "N171": [-2.93, -0.2, -0.06], "N150": [1.22, -2.49, -1.09], "N147": [-1.78, 2.02, 1.4], "N148": [2.26, 1.35, -1.73], "H172": [-2.99, -1.17, 0.23], "Si183": [0.15, -2.37, -2.5], "Si187": [-3.11, 0.92, 1.22], "Si182": [-1.05, 0.27, -3.31], "N142": [-0.45, 0.5, 3.44], "N124": [-0.19, 3.53, 2.53]}, "PBEsol's initial-state changes of the near atoms' lines, with no hole, eV": {"Si181 2p": 0.32, "Si197 2p": 0.03, "O226 1s": 0.38, "O242 1s": 0.38, "N132 1s": 0.93, "N133 1s": 0.26, "Si200 2p": 0.63, "Si214 2p": 0.31, "N145 1s": 0.28, "N171 1s": 0.49, "N150 1s": 0.08, "N147 1s": 0.52, "N148 1s": 0.08, "Si183 2p": 0.08, "Si187 2p": 0.39, "Si182 2p": 0.14}}, {"charge": "−1", "net_spin_moment_mu_B": 0, "Fermi levels at which our DFT code's HSE06 has it lowest of the charges that stayed at the defect, in eV over the valence edge of Si where that layer comes nearest, in a gap of 1.13 eV": [1.08, 1.13], "place": "3.2 Å into the amorphous Si₂N₂O from interface 2", "new_bonds_angstrom": {"Si181–Si200": 2.43, "Si197–Si200": 2.29}, "broken_bonds_angstrom": {"N142–Si200": 3.02}, "atoms_with_a_hole": [{"atom": "Si200", "which": "1.0 Å from the defect's centre", "place": "2.6 Å into the amorphous Si₂N₂O from interface 2", "bonds_angstrom": {"N132": 1.737, "N147": 1.756, "Si197": 2.287, "Si181": 2.431}, "iao_charge": 0.74, "Si 2p shift, eV": {"HSE06": 1.16, "r²SCAN": 1.18, "PBEsol": 1.06}, "parts_of_PBEsol's_shift_eV": {"initial_state": 0.2, "final_state": 0.86}, "change_eV": {"HSE06": -1.37, "r²SCAN": -1.43, "PBEsol": -1.25}, "parts_of_PBEsol's_change_eV": {"initial_state": -0.94, "final_state": -0.31}, "size_check_eV": -0.08}, {"atom": "N124", "which": "4.5 Å from the defect's centre", "place": "0.7 Å into the amorphous Si₂N₂O from interface 2", "bonds_angstrom": {"Si203": 1.692, "Si217": 1.722, "Si7": 1.786}, "bond_angles_degrees": [90, 112, 155], "iao_charge": -1.12, "N 1s shift, eV": {"HSE06": -0.62, "r²SCAN": -0.63, "PBEsol": -0.59}, "parts_of_PBEsol's_shift_eV": {"initial_state": -0.27, "final_state": -0.32}, "change_eV": {"HSE06": -0.33, "r²SCAN": -0.31, "PBEsol": -0.28}, "parts_of_PBEsol's_change_eV": {"initial_state": -0.29, "final_state": 0.01}, "size_check_eV": -0.08}, {"atom": "N142", "which": "3.5 Å from the defect's centre", "place": "0.3 Å into the Si from interface 2", "bonds_angstrom": {"Si5": 1.661, "Si9": 1.686}, "bond_angles_degrees": [138], "iao_charge": -1.12, "N 1s shift, eV": {"HSE06": -2.57, "r²SCAN": -2.51, "PBEsol": -2.36}, "parts_of_PBEsol's_shift_eV": {"initial_state": -1.17, "final_state": -1.19}, "change_eV": {"HSE06": -2.54, "r²SCAN": -2.46, "PBEsol": -2.29}, "parts_of_PBEsol's_change_eV": {"initial_state": -1.92, "final_state": -0.37}, "size_check_eV": -0.07}], "near_atoms_angstrom": {"Si200": [-0.17, 0.86, 0.54], "Si181": [0.51, -1.47, 0.53], "Si197": [0.59, 1.03, -1.61], "N132": [1.21, 1.58, 1.31], "N133": [0.07, -0.44, -2.44], "O242": [1.86, -1.11, 1.36], "N147": [-1.57, 1.8, 1.03], "N150": [1.11, -2.36, -0.91], "O226": [-0.54, -2.48, 1.27], "Si214": [2.42, 0.41, 1.64], "N171": [-2.95, -0.27, -0.12], "Si183": [0.12, -2.14, -2.36], "N148": [2.27, 1.54, -1.82], "N145": [-0.48, 1.93, -2.68], "Si187": [-3.03, 0.88, 1.17], "H172": [-3.2, -1.22, 0.15], "N142": [-0.42, 0.13, 3.46], "N124": [-0.13, 3.77, 2.42]}, "PBEsol's initial-state changes of the near atoms' lines, with no hole, eV": {"Si200 2p": -0.94, "Si181 2p": -0.29, "Si197 2p": -1.0, "N132 1s": -0.37, "N133 1s": 0.14, "O242 1s": -0.29, "N147 1s": -0.29, "N150 1s": -0.19, "O226 1s": -0.23, "Si214 2p": -0.44, "N171 1s": 0.08, "Si183 2p": -0.05, "N148 1s": -0.28, "N145 1s": -0.34, "Si187 2p": -0.26, "N142 1s": -1.92}}], "agreement_of_the_functionals_on_the_changes": {"margin": 0.1, "all methods": {"on_each_atom's_sign": {"agree": 6, "disagree": 0}, "on_each_pair's_order": {"agree": 14, "disagree": 0, "too_close_to_tell": 1}}, "r²SCAN against HSE06": {"on_each_atom's_sign": {"agree": 6, "disagree": 0}, "on_each_pair's_order": {"agree": 14, "disagree": 0, "too_close_to_tell": 1}, "mean_difference": -0.01, "mean_absolute_difference_as_percent_of_the_mean_size": 3.5, "mean_absolute_difference_in_changes_between_atoms_as_percent_of_their_mean_size": 3.3}, "PBEsol against HSE06": {"on_each_atom's_sign": {"agree": 6, "disagree": 0}, "on_each_pair's_order": {"agree": 14, "disagree": 0, "too_close_to_tell": 1}, "mean_difference": 0.0133, "mean_absolute_difference_as_percent_of_the_mean_size": 10.3, "mean_absolute_difference_in_changes_between_atoms_as_percent_of_their_mean_size": 10.0}}, "median minutes for one hole on 32 CPUs, with each functional starting from the last one's orbitals": {"PBEsol": 2.9, "r²SCAN": 4.0, "HSE06": 17.7}, "run_times": ["single points of the ground state in VASP, in PBEsol, then r²SCAN, then HSE06, 3 runs (243 to 244 atoms): 1,733 to 2,031 s each on 32 vCPUs (AMD EPYC, Intel Xeon).", "single points with a core hole in VASP, in PBEsol, then r²SCAN, then HSE06, 16 runs (243 to 244 atoms): 1,027 to 1,942 s each on 32 vCPUs (AMD EPYC, Intel Xeon)."]}